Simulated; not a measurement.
{"series": "Os adatoms on faces of Pd", "what_changes": "the face", "about": "These values are gathered from the members' own records, and the series may have further members that aren't given here. A pair of members is compared in the methods that have both. The methods disagree on it if two put it in opposite orders, each by more than any stated margin, and it's otherwise too close to tell if one is within that margin. Signs are counted likewise. A percentage is null where the mean size is within the margin. Agreement between methods doesn't show that they're right.", "quantities": [{"quantity": "barrier for hopping, in the easiest direction, in eV", "methods_and_checks": ["Plane-wave PAW in the DFT code. Sites and paths were searched on a learned potential that was corrected to each member's first method, and were converged in every semilocal one, while any hybrid's values are single points. A barrier for hopping is the highest saddle on the lowest route that was found from the adatom's lowest site to a copy of it, less that site's energy. On flat faces, mostly of metals, r²SCAN+rVV10's barriers have a median error of 26% against 87 measurements, which misses our mark of 20%."], "members": [{"member": "Pd(100)", "note": "Its own record lists a doubt, and the adatom is only metastable on the surface. A rearranged structure has an adsorption energy of -7.84 eV in PBEsol.", "PBEsol": 1.535, "r²SCAN+rVV10": 1.37, "RPBE": 1.309}, {"member": "Pd(111)", "note": "Its own record lists a doubt.", "PBEsol": 0.094, "r²SCAN+rVV10": 0.13, "RPBE": 0.092}], "agreement": {"margin": 0.02, "all methods": {"on_each_member's_sign": {"agree": 2, "disagree": 0}, "on_each_pair's_order": {"agree": 1, "disagree": 0}}, "r²SCAN+rVV10 against PBEsol": {"on_each_member's_sign": {"agree": 2, "disagree": 0}, "on_each_pair's_order": {"agree": 1, "disagree": 0}, "mean_difference": -0.0645, "mean_absolute_difference_as_percent_of_the_mean_size": 12.3, "mean_absolute_difference_in_changes_between_members_as_percent_of_their_mean_size": 13.9}, "RPBE against PBEsol": {"on_each_member's_sign": {"agree": 2, "disagree": 0}, "on_each_pair's_order": {"agree": 1, "disagree": 0}, "mean_difference": -0.114, "mean_absolute_difference_as_percent_of_the_mean_size": 14.0, "mean_absolute_difference_in_changes_between_members_as_percent_of_their_mean_size": 15.5}}}, {"quantity": "adsorption energy, in eV", "methods_and_checks": ["Plane-wave PAW in the DFT code. Sites and paths were searched on a learned potential that was corrected to each member's first method, and were converged in every semilocal one, while any hybrid's values are single points. An adsorption energy is from the clean slab and the free atom, and is negative where the atom binds. Against 26 measured adsorption energies of metal atoms, nearly all on metals, r²SCAN+rVV10's median error is 26% (0.53 eV; always guessing the measured median gives 15%), and it binds too strongly in 21. That misses our mark of 10%."], "members": [{"member": "Pd(100)", "note": "Its own record lists a doubt, and the adatom is only metastable on the surface. A rearranged structure has an adsorption energy of -7.84 eV in PBEsol.", "PBEsol": -6.411, "r²SCAN+rVV10": -5.776, "RPBE": -4.899}, {"member": "Pd(111)", "note": "Its own record lists a doubt.", "PBEsol": -5.395, "r²SCAN+rVV10": -4.874, "RPBE": -4.026}], "agreement": {"margin": 0.02, "all methods": {"on_each_member's_sign": {"agree": 2, "disagree": 0}, "on_each_pair's_order": {"agree": 1, "disagree": 0}}, "r²SCAN+rVV10 against PBEsol": {"on_each_member's_sign": {"agree": 2, "disagree": 0}, "on_each_pair's_order": {"agree": 1, "disagree": 0}, "mean_difference": 0.578, "mean_absolute_difference_as_percent_of_the_mean_size": 9.8, "mean_absolute_difference_in_changes_between_members_as_percent_of_their_mean_size": 11.2}, "RPBE against PBEsol": {"on_each_member's_sign": {"agree": 2, "disagree": 0}, "on_each_pair's_order": {"agree": 1, "disagree": 0}, "mean_difference": 1.44, "mean_absolute_difference_as_percent_of_the_mean_size": 24.4, "mean_absolute_difference_in_changes_between_members_as_percent_of_their_mean_size": 14.1}}}]}